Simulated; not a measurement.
{"formula": "BaAm(PO4)2", "space_group": "C2/c", "property": "band gap", "method": {"name": "HSE06, without phonons or spin–orbit coupling", "program": "our DFT code", "known_error": "We have no test on such magnets, and in our tests on four magnetic dioxides of actinides HSE06 missed the measured gap by 0.3 eV on average."}, "notes": ["The least direct gap is taken within one spin.", "With americium this gap may depend on the code: in our one test, of its diiodide, VASP's was 0.4 eV narrower than our DFT code's.", "Spin–orbit coupling, which is left out, splits a partly filled f shell, and may change this gap markedly.", "Coordinates of k are in the reciprocal axes of the conventional cell.", "The remaining notes are on the crystal's structure and ground state.", "Nearly all the compounds of Am from which the hull is built are copies of like elements' compounds, so a missing competing phase is likelier than usual.", "A partly filled 5f shell has several states in r²SCAN, and a calculation can end in one that is up to 0.1 eV per atom above the lowest, with another gap and another ranking of the magnetic orders. In our tests against measurement, r²SCAN bound trivalent americium too weakly, by about 0.8 eV for each Am atom, and tetravalent by 0.4. So it can make americium divalent where it really isn't.", "r²SCAN puts the filled 5f levels of americium too high and the empty ones too low, so the real gap may be much wider than r²SCAN's, as it was by 1.5 to 2 eV in our tests of three dioxides.", "r²SCAN can choose the wrong magnetic order, or give one to a crystal that really has none."], "caution": "The crystal's structure or ground state is in some doubt; see the notes after the results.", "structure": {"cell": {"a": 12.8, "b": 5.332, "c": 9.313, "beta": 102.58}, "sites": [["Ba", "4c", 0.25, 0.25, 0], ["Am", "4e", 0, 0.1915, 0.25], ["P", "8f", 0.0892, 0.259, 0.6116], ["O", "8f", 0.0295, 0.1932, 0.9116], ["O", "8f", 0.1157, 0.4866, 0.1879], ["O", "8f", 0.1253, 0.2722, 0.4634], ["O", "8f", 0.1483, 0.0416, 0.7064]], "relaxed_in": "r²SCAN", "starting_structure": "a guess, made by putting other elements into another crystal's structure, with its cell estimated from like compounds, by learned potentials and a fit to DFT's volumes"}, "values": {"band_gap_eV": 2.06, "gap_type": "indirect", "valence_top_at": "zone-boundary point k = (1, 0, 0)", "conduction_bottom_at": "Γ", "least_direct_gap_eV": 2.1, "least_direct_gap_at": "zone-boundary point k = (1, 0, 0)", "band_gap_with_spin_orbit_eV": null}, "ground_state": {"method": "r²SCAN", "program": "our DFT code", "energy_above_hull_meV_per_atom": 0, "band_gap_eV": 0.58, "band_gap_with_spin_orbit_eV": 0.62, "magnetic_order": "ferromagnetic", "kind_of_order_is_decided_in_this_method": false}, "notes_on_the_results": {"notes": ["Both edges belong to the majority spin.", "HSE06 with spin–orbit coupling isn't set up here for magnets. The change that the coupling makes in r²SCAN would leave a gap of 2.09 eV, but what it does to this partly filled shell there needn't hold in HSE06.", "The remaining notes are on the crystal's structure and ground state.", "The ground state's moments on americium are the spins alone, without the orbital moments that spin–orbit coupling brings. The real moments on americium, and their order, may be quite different, or they may vanish.", "The magnetic order is undecided, since the lowest states are too close to rank with confidence."]}, "run_times": {"this_property": ["Our DFT code, HSE06 single point with band energies, 2 runs (24 atoms, 30 k-points, bands at 8 k-points, spin-polarised): 11 to 12 min each on 16 vCPUs (Intel Xeon).", "Our DFT code, PBEsol+U single point, 2 runs (24 atoms, 9 k-points, spin-polarised): 13 to 18 s each on 4 vCPUs (Intel Xeon).", "Our DFT code, PBEsol+U search for the lowest filling of the orbitals (24 atoms, 9 k-points, spin-polarised, light settings): 74 s on 4 vCPUs (Intel Xeon).", "Together these used 6.2 vCPU-hours."]}}